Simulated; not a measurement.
{"formula": "CeU4CN4", "space_group": "R-3m", "property": "band gap", "method": {"name": "HSE06, without phonons or spin–orbit coupling", "program": "dft", "known_error": "In our tests HSE06 left no gap in two magnets that are measured to have one of about 1 eV or more."}, "notes": ["The calculation keeps the crystal's symmetry, so it could miss a gap that needs orbitals or charges to order, or atoms to pair.", "The remaining notes are on the crystal's structure and ground state.", "r²SCAN leaves the 4f electron of trivalent Ce at the Fermi level, which can make an insulator a metal. A partly filled 4f shell has several states in r²SCAN, and a calculation can end in one that is up to 0.1 eV per atom above the lowest.", "A partly filled 5f shell has several states in r²SCAN, and a calculation can end in one that is up to 0.1 eV per atom above the lowest, with another gap and another ranking of the magnetic orders. In our tests, r²SCAN's volumes for metals with moments on uranium ran from 4% too small to 7% too large.", "DFT can miss strong correlation in the 5f bands of uranium, so the real states at the Fermi level may be quite different.", "r²SCAN can give a metal moments that are too large, or that the real one lacks, and can choose the wrong order."], "caution": "The crystal's structure or ground state is in some doubt; see the notes after the results.", "values": {"band_gap_eV": 0.0}, "structure": {"cell": {"a": 3.472, "c": 43.811}, "sites": [["Ce", "3a", 0, 0, 0], ["U", "6c", 0, 0, 0.2005], ["U", "6c", 0, 0, 0.4003], ["C", "3b", 0, 0, 0.5], ["N", "6c", 0, 0, 0.0991], ["N", "6c", 0, 0, 0.2972]], "relaxed_in": "r²SCAN", "starting_structure": "a calculated one, made by putting other elements into a structure from the Materials Project or the Crystallography Open Database and relaxing it with the learned potential PET-OMat"}, "ground_state": {"method": "r²SCAN", "program": "dft", "energy_above_hull_meV_per_atom": 17, "band_gap_eV": 0.0, "band_gap_with_spin_orbit_eV": 0.0, "magnetic_order": "antiferromagnetic"}, "notes_on_the_results": {"notes": ["The remaining notes are on the crystal's structure and ground state.", "The ground state's moments on uranium are the spins alone, without the orbital moments that spin–orbit coupling brings. The real moments on uranium, and their order, may be quite different, and in many such metals they vanish."]}, "run_times": {"this_property": ["HSE06 single point with band energies (20 atoms, 64 k-points, bands at 7 k-points, spin-polarised): 21 min on 16 vCPUs (Intel Xeon).", "PBEsol+U single point, 7 runs (20 atoms, 25 k-points, spin-polarised): 35 s to 22 min each on 4 vCPUs, summing to 70 min.", "PBEsol+U single point, 2 runs (20 atoms, 25 k-points, spin-polarised): 6.6 to 16 min each on 16 vCPUs (Intel Xeon).", "PBEsol+U search for the lowest filling of the orbitals (20 atoms, 25 k-points, spin-polarised, light settings): 15 min on 4 vCPUs (Intel Xeon).", "PBEsol+U single point, with its SCF unconverged, 2 runs (20 atoms, 25 k-points, spin-polarised): 5.2 to 8.2 min each on 16 vCPUs (Intel Xeon).", "PBEsol+U single point, with its SCF unconverged, 2 runs (20 atoms, 25 k-points, spin-polarised): 2.3 to 4.3 min each on 4 vCPUs (Intel Xeon).", "HSE06 single point with band energies, with its SCF unconverged, 2 runs (20 atoms, 64 k-points, bands at 7 k-points, spin-polarised): 6.2 to 9.9 min each on 32 vCPUs.", "Together these used 30 vCPU-hours."]}}